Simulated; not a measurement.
{"formula": "CuSnBi", "space_group": "F-43m", "property": "relaxed structure and formation energy", "method": {"name": "r²SCAN", "program": "dft", "known_error": "On compounds other than oxides and halides in our tests, it missed measured formation enthalpies by 0.06 eV per atom and volumes by 1.6% on average. Its competing phases and elements may have used any of our builds. Put on one zero, their energies agreed within 0.13 meV per atom in nine of ten, but about one magnetic run in fifty ended in another state."}, "notes": ["A learned potential took the relaxation's first steps, and DFT finished it. No distortion of lower symmetry was looked for, except any that an order of spins or orbitals brings, so the crystal may be unstable against one.", "The values with spin–orbit coupling rest on a further run, with no atom moved. All the others leave it out. In our tests on four compounds of Pb, formation energies lay 0.12 eV per atom below measured enthalpies on average without the coupling, and 0.03 below with it.", "The hull is built from a list of measured and predicted phases of these elements, in the same method. Most of those were relaxed by a learned potential and then loosely by DFT, which in a few left the potential's cell as it was.", "In our tests the cohesive energies of 22 transition metals missed by 0.4 eV per atom on average, and a compound carries its elements' errors in proportion.", "Without spin–orbit coupling, which lowers free atoms of Tl, Pb, Bi and Po, the cohesive energy is too high.", "The states at the Fermi level are averaged over about 0.1 eV.", "The formation energy is relative to fcc Cu, grey Sn and rhombohedral Bi.", "Our list of phases has no other structure of this formula, so none was compared.", "r²SCAN puts grey tin, the reference for Sn, about 0.1 eV per atom too far below white tin, the metal (against the real difference in Mehl et al., arXiv:2010.07168). So a metal's formation energy can be about 0.1 eV too high for each Sn atom, as our fit to measured intermetallics also finds, with a wide scatter. That changes its energy above the hull only where elemental Sn is a competing phase."], "values": {"formation_energy_eV_per_atom": 0.162, "energy_above_hull_meV_per_atom": 162, "cohesive_energy_eV_per_atom": 2.98, "band_gap_eV": 0.0, "states_at_fermi_level_per_eV_per_atom": 0.35, "unenhanced_sommerfeld_coefficient_mJ_per_K2_per_mol_of_atoms": 0.82, "density_g_per_cm3": 8.91, "volume_Å3_per_atom": 24.3, "magnetic_order": "none", "formation_energy_with_spin_orbit_eV_per_atom": 0.19, "band_gap_with_spin_orbit_eV": 0.0, "states_at_fermi_level_with_spin_orbit_per_eV_per_atom": 0.36, "dimensions_of_bonding": 3, "is_polar": false, "nearest_neighbours_Å": {"Cu–Bi": 2.87, "Cu–Sn": 2.87}, "neighbours": {"Cu": "4 Bi at 2.87 Å and 4 Sn at 2.87 Å", "Sn": "4 Cu at 2.87 Å and 6 Bi at 3.32 Å", "Bi": "4 Cu at 2.87 Å and 6 Sn at 3.32 Å"}, "lowest_mixture_of_other_formulas": [{"formula": "Bi", "share_of_atoms": 0.333}, {"formula": "Cu", "share_of_atoms": 0.333}, {"formula": "Sn", "share_of_atoms": 0.333}], "energy_above_that_mixture_meV_per_atom": 162}, "structure": {"cell": {"a": 6.632}, "sites": [["Cu", "4a", 0, 0, 0], ["Sn", "4c", 0.25, 0.25, 0.25], ["Bi", "4d", 0.75, 0.75, 0.75]], "relaxed_in": "r²SCAN", "before_relaxation": {"source": "a calculated one from the Alexandria database", "space_group": "F-43m", "cell": {"a": 6.692}, "sites": [["Cu", "4a", 0, 0, 0], ["Sn", "4c", 0.25, 0.25, 0.25], ["Bi", "4d", 0.75, 0.75, 0.75]]}}, "notes_on_the_results": {"notes": ["No lower state came from starting with parallel spins."]}, "run_times": {"relaxation_and_ground_state": ["The learned potential PET-MAD, first guess at the structure, which DFT may not use (3 atoms): 10 s on 4 vCPUs (AMD EPYC).", "r²SCAN single point, 5 runs (3 atoms): from 5 s (432 k-points, light settings) to 8 s (432 k-points, spin-polarised, light settings) on 4 vCPUs (Intel Xeon), summing to 32 s.", "r²SCAN relaxation, 2 runs (3 atoms, 4 steps): 7 s (6×6×6 k-mesh) and 15 s (14×14×14 k-mesh) on 4 vCPUs (Intel Xeon).", "r²SCAN single point with band energies, 4 runs (3 atoms, 9×9×9 k-mesh): from 8 s (bands at 45 k-points) to 16 s (bands at 334 k-points) on 4 vCPUs (Intel Xeon), summing to 48 s.", "r²SCAN single point with density of states (3 atoms, 12×12×12 k-mesh): 11 s on 4 vCPUs (Intel Xeon).", "r²SCAN+SOC single point with density of states (3 atoms, 12×12×12 k-mesh): 11 s on 16 vCPUs (Intel Xeon).", "Together these used 11 vCPU-minutes."]}}